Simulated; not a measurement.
{"formula": "Cu2CoGeSe4", "space_group": "Pmn2_1", "property": "relaxed structure and formation energy", "method": {"name": "r²SCAN", "program": "dft", "known_error": "On compounds other than oxides and halides in our tests, it missed measured formation enthalpies by 0.06 eV per atom and volumes by 1.6% on average. Its competing phases and elements may have used any of our builds. Put on one zero, their energies agreed within 0.13 meV per atom in nine of ten, but about one magnetic run in fifty ended in another state."}, "notes": ["A learned potential took the relaxation's first steps, and DFT finished it. No distortion of lower symmetry was looked for, except any that an order of spins or orbitals brings, so the crystal may be unstable against one.", "The hull is built from a list of measured and predicted phases of these elements, in the same method. Most of those were relaxed by a learned potential and then loosely by DFT, which in a few left the potential's cell as it was.", "In our tests the cohesive energies of 22 transition metals missed by 0.4 eV per atom on average, and a compound carries its elements' errors in proportion.", "A label such as Se1 counts that element's sites, in the structure's order.", "The relaxed crystal is itself among the listed phases, one from the Materials Project.", "Its gap is called direct or indirect in the zone of the magnetic cell, which is twice as large as the crystal's primitive cell and folds its bands.", "r²SCAN can choose the wrong magnetic order, or give one to a crystal that really has none."], "caution": "Some of these results are doubtful; see the notes after them.", "values": {"formation_energy_eV_per_atom": -0.307, "energy_above_hull_meV_per_atom": 20, "cohesive_energy_eV_per_atom": 3.62, "band_gap_eV": 0.58, "gap_is_direct": false, "least_direct_gap_eV": 0.6, "density_g_per_cm3": 5.58, "volume_Å3_per_atom": 21.38, "magnetic_order": "antiferromagnetic", "kind_of_order_is_decided_in_this_method": true, "net_moment_μB_per_formula_unit": 0.0, "dimensions_of_bonding": 3, "is_polar": true, "nearest_neighbours_Å": {"Co–Se": 2.38, "Cu–Se": 2.39, "Ge–Se": 2.39}, "neighbours": {"Cu": "4 Se (2 at 2.39, 1 at 2.40 and 1 at 2.41 Å) [CuSe₄ tetrahedron, angles 106 to 113°]", "Co": "4 Se (1 at 2.38 and 3 at 2.42 Å) [CoSe₄ tetrahedron]", "Ge": "4 Se (1 at 2.39, 1 at 2.41 and 2 at 2.42 Å) [GeSe₄ tetrahedron]", "Se1": "1 Co at 2.38 Å, 2 Cu at 2.39 Å and 1 Ge at 2.41 Å", "Se2": "1 Ge at 2.39 Å, 2 Cu at 2.40 Å and 1 Co at 2.42 Å", "Se3": "2 Cu at 2.39 and 2.41 Å, 1 Ge at 2.42 Å and 1 Co at 2.42 Å"}, "shortest_distances_of_other_pairs_Å": {"Cu–Co": 3.84, "Cu–Ge": 3.86, "Cu–Cu": 3.88, "Co–Ge": 3.9}, "lowest_mixture_of_other_formulas": [{"formula": "Cu3GeSe4", "space_group": "I-42m", "share_of_atoms": 0.538, "formation_energy_eV_per_atom": -0.312, "structure_is_from": "OQMD"}, {"formula": "CuCo2Se4", "space_group": "Fd-3m", "share_of_atoms": 0.303, "formation_energy_eV_per_atom": -0.361, "structure_is_by_analogy": true}, {"formula": "Co2Ge3Se3", "space_group": "R-3", "share_of_atoms": 0.154, "formation_energy_eV_per_atom": -0.319, "structure_is_from": "the Materials Project"}, {"formula": "Cu", "share_of_atoms": 0.005}], "energy_above_that_mixture_meV_per_atom": 20}, "measured": ["Measured on Cu2CoGeSe4 (tetragonal, I-42m): density 5.55 g/cm³.", "Measured on Cu2CoGeSe4 (tetragonal, I-42m): density 5.55 g/cm³ (experimental density)."], "structure": {"cell": {"a": 7.801, "b": 6.772, "c": 6.475}, "sites": [["Cu", "4b", 0.2513, 0.173, 0], ["Co", "2a", 0, 0.6598, 0.011], ["Ge", "2a", 0, 0.3339, 0.5075], ["Se", "2a", 0, 0.3284, 0.1345], ["Se", "2a", 0, 0.6646, 0.6366], ["Se", "4b", 0.2495, 0.8396, 0.1311]], "relaxed_in": "r²SCAN", "before_relaxation": {"source": "a calculated one from the Materials Project", "space_group": "Pmn2_1", "cell": {"a": 7.854, "b": 6.798, "c": 6.521}, "sites": [["Cu", "4b", 0.2493, 0.1743, 0], ["Co", "2a", 0, 0.6609, 0.0071], ["Ge", "2a", 0, 0.3313, 0.51], ["Se", "2a", 0, 0.3354, 0.1319], ["Se", "2a", 0, 0.6678, 0.641], ["Se", "4b", 0.241, 0.8392, 0.1304]]}}, "notes_on_the_results": {"notes": ["Through its 4 Se, Cu shares corners with 4 Cu (Cu–Se–Cu 108 to 113°), 4 Co and 4 Ge. Through its 4 Se, Co shares corners with 8 Cu and 4 Ge. Through its 4 Se, Ge shares corners with 8 Cu and 4 Co.", "The formation energy is relative to fcc Cu, ferromagnetic fcc Co (lower in r²SCAN than its usual form), diamond Ge and trigonal Se.", "Another structure of this formula, one from the Materials Project in space group I-4, lies 17 meV per atom below the crystal. That structure has a formation energy of −0.324 eV per atom and 21.3 Å³ per atom, and is listed with 8 atoms in its primitive cell. On its own mesh of k-points, that structure's gap is 0.7 eV in r²SCAN (a full calculation may find another magnetic order, and a gap that differs by about 1 eV).", "Without a U, the gap in r²SCAN of a compound with moments on an open d shell can be several times too narrow."]}, "run_times": {"relaxation_and_ground_state": ["The learned potential PET-OMat, first guess at the structure, which DFT may not use (16 atoms): 10 s on 4 vCPUs (AMD EPYC).", "r²SCAN single point, 8 runs: from 20 s (16 atoms, 36 k-points, light settings) to 1.7 min (32 atoms, 16 k-points, spin-polarised, light settings) on 4 vCPUs (Intel Xeon), summing to 8.5 min.", "r²SCAN single point, 8 runs (spin-polarised): from 16 s (16 atoms, 120 k-points) to 81 s (32 atoms, 64 k-points) on 16 vCPUs, summing to 5.1 min.", "r²SCAN relaxation (16 atoms, 120 k-points, spin-polarised, 5 steps): 84 s on 16 vCPUs (Intel Xeon).", "r²SCAN single point with band energies, 3 runs (32 atoms, 64 k-points, spin-polarised): from 2.0 min (bands at 18 k-points) to 4.7 min (bands at 91 k-points) on 16 vCPUs (Intel Xeon), summing to 9.1 min.", "Together these used 4.7 vCPU-hours."]}}